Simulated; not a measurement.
{"formula": "Y2Au3Ga", "space_group": "Pmm2", "property": "Mössbauer parameters", "of": {"nucleus": "197Au"}, "method": {"name": "r²SCAN", "program": "dft", "known_error": "Those of linear gold(I) were 11 to 38% too small, and those of square-planar gold(III) up to 1.9 mm/s off, most of all where the measured one is near zero."}, "notes": ["Spin–orbit coupling is left out, which can move the gradients at and beside Au. In our tests it moved some heavy elements' by next to nothing, and Bi's in Bi₂Se₃ by over half.", "The line was fitted to shifts from −1.47 to +2.45 mm/s, so one outside that range may be further off."], "structure": {"cell": {"a": 3.491, "b": 4.535, "c": 8.037}, "sites": [["Y", "1a", 0, 0, 0], ["Y", "1b", 0, 0.5, 0.4828], ["Au", "1c", 0.5, 0, 0.3314], ["Au", "1c", 0.5, 0, 0.6729], ["Au", "1d", 0.5, 0.5, 0.1381], ["Ga", "1d", 0.5, 0.5, 0.8177]], "relaxed_in": "r²SCAN", "starting_structure": "a calculated one from the Alexandria database"}, "values": {"sites": {"Au1": {"isomer_shift_mm_per_s": null, "quadrupole_splitting_mm_per_s": 4.74, "Vzz_1e21_V_per_m2": 43.7, "asymmetry": 0.37, "Vzz_axis": "along a"}, "Au2": {"isomer_shift_mm_per_s": null, "quadrupole_splitting_mm_per_s": 4.71, "Vzz_1e21_V_per_m2": 44.4, "asymmetry": 0.01, "Vzz_axis": "along a"}, "Au3": {"isomer_shift_mm_per_s": null, "quadrupole_splitting_mm_per_s": 4.51, "Vzz_1e21_V_per_m2": 42.1, "asymmetry": 0.26, "Vzz_axis": "along a"}}}, "ground_state": {"method": "r²SCAN", "program": "dft", "energy_above_hull_meV_per_atom": 43, "magnetic_order": "none"}, "notes_on_the_results": {"notes": ["The parameters are for atoms at rest. Velocities are for the γ ray of 77.3 keV. The splitting has the sign of eQVzz, for the ground level's tabulated quadrupole moment Q of +547 mb (Stone, IAEA, INDC(NDS)-0833, 2021). A site's number counts its element's sites in the structure's order.", "At Au1 the isomer shift comes out as +4.78 mm/s.", "At Au2 the isomer shift comes out as +4.28 mm/s.", "At Au3 the isomer shift comes out as +4.93 mm/s.", "By Löwdin's projections in the DFT code, Au1's d orbitals hold 9.63 electrons, and dxy + dx²−y² − (dxz + dyz)/2 − dz² is −0.03, with z along the axis of Vzz; Au2's d orbitals hold 9.59 electrons, and dxy + dx²−y² − (dxz + dyz)/2 − dz² is −0.07, with z along the axis of Vzz; Au3's d orbitals hold 9.60 electrons, and dxy + dx²−y² − (dxz + dyz)/2 − dz² is −0.04, with z along the axis of Vzz. These counts move charge from anions to cations, so they compare only between sites with like neighbours, and to about 0.03 electron. A positive imbalance makes Vzz more positive, but uneven p orbitals, which aren't counted, often outweigh it.", "The isomer shift is against a source in Pt, from the density at the nucleus by a straight line that is fitted to the measured shifts of 12 sites. It misses those by nearly a fifth of their range, so the shift isn't given as a value."]}, "run_times": {"this_property": ["r²SCAN single point with electric field gradients (6 atoms, 3,094 k-points): 98 s on 4 vCPUs (Intel Xeon).", "r²SCAN single point with electric field gradients on a coarser k-mesh as a check (6 atoms, 1,512 k-points): 85 s on 4 vCPUs (Intel Xeon).", "r²SCAN single point (6 atoms, 720 k-points): 46 s on 4 vCPUs (AMD EPYC).", "Together these used 15 vCPU-minutes."]}}